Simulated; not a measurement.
{"formula": "Rb2CaNpTe4", "space_group": "P2/m", "property": "electric field gradients and quadrupole couplings", "method": {"name": "r²SCAN+rVV10", "program": "dft", "known_error": "In our tests on 74 crystals, none a known magnet or with a U, 83 quadrupole couplings lay typically 10% from the measured ones, but small ones can be far off, and in four salts with nearly degenerate d orbitals Fe's Mössbauer splittings were mostly 1.6 to 3 times too large."}, "notes": ["The gradients are for atoms at rest. Vzz is the tensor's principal value of largest size. A coupling is the size of eQVzz/h, for the isotope's tabulated quadrupole moment Q (Stone, IAEA, INDC(NDS)-0833, 2021). A site's number counts its element's sites in the structure's order.", "Spin–orbit coupling is left out, which can move the gradients at and beside Np and Te. In our tests it moved some heavy elements' by next to nothing, and Bi's in Bi₂Se₃ by over half.", "The gradients are those of the magnetic state, whose order, uneven filling of the orbitals or slight distortion can give a site a gradient or an asymmetry that the structure's symmetry forbids. Where it makes a site's atoms differ, the largest is given. An NQR line leaves out the hyperfine field of that order, which would split it.", "The remaining notes are on the crystal's structure and ground state.", "A partly filled 5f shell has several states in r²SCAN, and a calculation can end in one that is up to 0.1 eV per atom above the lowest, with another gap and another ranking of the magnetic orders.", "The ground state's moments on neptunium are the spins alone, without the orbital moments that spin–orbit coupling brings. The real moments on neptunium, and their order, may be quite different, or they may vanish.", "The ground state's two gaps alone don't show whether spin–orbit coupling has inverted the bands.", "r²SCAN+rVV10 can choose the wrong magnetic order, or give one to a crystal that really has none."], "caution": "Some of these results are doubtful; see the notes after them.", "values": {"sites": {"Rb1": {"Vzz_1e21_V_per_m2": -2.97, "asymmetry": 0.31, "Vzz_axis": "at 47° to its shortest bond (to Te)", "isotope": "87Rb", "quadrupole_coupling_size_MHz": 9.57, "highest_NQR_line_MHz": 4.86}, "Rb2": {"Vzz_1e21_V_per_m2": -3.44, "asymmetry": 0.26, "Vzz_axis": "at 47° to its shortest bond (to Te)", "isotope": "87Rb", "quadrupole_coupling_size_MHz": 11.1, "highest_NQR_line_MHz": 5.62}, "Ca": {"Vzz_1e21_V_per_m2": 0.49, "asymmetry": 0.16, "isotope": "43Ca", "quadrupole_coupling_size_MHz": 0.48, "highest_NQR_line_MHz": 0.103}, "Np": {"Vzz_1e21_V_per_m2": null}, "Te1": {"Vzz_1e21_V_per_m2": 5.9, "asymmetry": 0.82}, "Te2": {"Vzz_1e21_V_per_m2": -6.44, "asymmetry": 0.02}}}, "structure": {"cell": {"a": 7.965, "b": 4.566, "c": 8.723, "beta": 107.03}, "sites": [["Rb", "1a", 0, 0, 0], ["Rb", "1e", 0.5, 0.5, 0], ["Ca", "1f", 0, 0.5, 0.5], ["Np", "1g", 0.5, 0, 0.5], ["Te", "2m", 0.2465, 0, 0.7013], ["Te", "2n", 0.2738, 0.5, 0.2994]], "relaxed_in": "r²SCAN+rVV10", "starting_structure": "a calculated one from the Alexandria database"}, "ground_state": {"method": "r²SCAN+rVV10", "program": "dft", "energy_above_hull_meV_per_atom": 40, "magnetic_order": "antiferromagnetic"}, "notes_on_the_results": {"notes": ["In 10²¹ V/m², Vzz comes out as −15.1 (asymmetry 0.20) at Np. That isn't given as a value, since the f shell may be partly filled, and this calculation can't be relied on for which of its orbitals are filled.", "Where the asymmetry is near 1, Vzz's sign and axis say little.", "The remaining notes are on the crystal's structure and ground state.", "In r²SCAN+rVV10, a gap as narrow as this crystal's is often half the real one, or less."]}, "run_times": {"this_property": ["r²SCAN+rVV10 single point with electric field gradients (16 atoms, 64 k-points, spin-polarised): 69 s on 16 vCPUs (Intel Xeon)."]}}